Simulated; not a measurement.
{"formula": "CuPS3", "space_group": "P4_2/mnm", "property": "surface energy and band edges", "of": {"face": "(1 0 1)", "termination": "S, with Cu at 0.73 Å beneath it as cut"}, "method": {"name": "r²SCAN on a slab, with HSE06 for the band edges that are marked so", "program": "dft", "known_error": "In our tests on ten faces, ionisation energies were on average 0.4 eV off in HSE06 and 0.8 in r²SCAN, and up to 1.1 and 1.7 too low (MgO), and seven faces' affinities 0.3 and 0.4 eV off on average, and up to 0.9 and 1.2; the surface energy is untested."}, "notes": ["The cut breaks 4.8 Cu–S (2.28 Å) bonds per nm², for the two new faces together.", "The slab is bare and stoichiometric. A learned potential (PET-OMat) chose its cut and starting positions, from which r²SCAN relaxed it, with its middle held. A reconstruction may have been missed.", "The remaining notes are on the crystal's structure and ground state.", "r²SCAN puts Cu's and Ag's filled d levels too high, so such a compound's gap is typically 0.6 to 1.1 eV too narrow, and can close."], "structure": {"cell": {"a": 5.318, "c": 14.903}, "sites": [["Cu", "4d", 0, 0.5, 0.25], ["P", "4e", 0, 0, 0.0957], ["S", "4f", 0.2089, 0.2089, 0], ["S", "8j", 0.2671, 0.2671, 0.3366]], "relaxed_in": "r²SCAN", "starting_structure": "a calculated one from the Materials Project", "slab": {"atoms": 80, "thickness_A": 20.0, "surface_cell": {"a": 5.32, "b": 15.82, "gamma": 90.0}}}, "values": {"surface_energy_J_per_m2": 0.17, "ionisation_energy_eV": 5.42, "electron_affinity_eV": 4.01, "ionisation_energy_hse06_eV": 6.02, "electron_affinity_hse06_eV": 3.78, "gap_at_face_eV": 1.41, "tensile_surface_stress_averaged_over_directions_N_per_m": -0.1, "outer_atoms_move_out_from_slab_middle_A": {"S": 0.02}}, "ground_state": {"method": "r²SCAN", "program": "dft", "energy_above_hull_meV_per_atom": 0, "magnetic_order": "none"}, "run_times": {"this_property": ["The learned potential PET-OMat, first guess at the structure, which DFT may not use (20 atoms): 9 s on 4 vCPUs (AMD EPYC).", "The learned potential PET-OMat, screening and relaxations of candidate slabs, 3 runs (at most 128 atoms): from 59 s (1 face) to 6.1 min (12 faces) on 16 vCPUs (Intel Xeon), summing to 8.7 min.", "r²SCAN relaxation in a fixed cell, 5 runs (cell with vacuum): from 39 s (40 atoms, 8 k-points, 6 steps) to 72 s (80 atoms, 4 k-points, 5 steps) on 16 vCPUs (AMD EPYC), summing to 4.9 min.", "r²SCAN single point, 5 runs (cell with vacuum): from 17 s (60 atoms, 3 k-points) to 54 s (80 atoms, 4 k-points) on 16 vCPUs (AMD EPYC), summing to 3.0 min.", "r²SCAN single point, 5 runs: from 18 s (20 atoms, 40 k-points) to 64 s (40 atoms, 8 k-points, cell with vacuum) on 4 vCPUs (AMD EPYC), summing to 2.4 min.", "r²SCAN single point with band energies, 2 runs (8 k-points, bands at 18 k-points, cell with vacuum): 78 s (60 atoms) and 86 s (80 atoms) on 16 vCPUs (AMD EPYC).", "r²SCAN single point with band energies, 2 runs (20 atoms, bands at 1 k-point): 9 s (16 k-points) and 12 s (36 k-points) on 4 vCPUs (AMD EPYC).", "HSE06 single point with band energies (20 atoms, 36 k-points, bands at 4 k-points): 31 s on 16 vCPUs (AMD EPYC).", "HSE06 single point, 2 runs (3 k-points, cell with vacuum): 4.8 min (40 atoms) and 40 min (60 atoms) on 16 vCPUs (AMD EPYC).", "Together these used 17 vCPU-hours.", "These runs were for 3 cuts of its faces together."]}}